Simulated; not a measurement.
{"formula": "LiVO(PO4)", "space_group": "P-1", "property": "altermagnetism and spin splitting", "method": {"name": "r²SCAN+U (U = 1 eV on V)", "program": "dft", "known_error": "Its classing of a given order agreed with a second analysis for all 137 antiferromagnets in our tests, so it is as sure as the calculated order and structure."}, "notes": ["The remaining notes are on the crystal's structure and ground state.", "r²SCAN+U can choose the wrong magnetic order, or give one to a crystal that really has none.", "A U can give moments to a compound with one d electron that really has none, as it does the metal SrVO₃, and VO₂, whose ions really pair."], "caution": "The crystal's structure or ground state is in some doubt; see the notes after the results.", "values": {"is_altermagnet": false, "largest_spin_moment_within_a_sphere_μB": 0.74}, "structure": {"cell": {"a": 6.833, "b": 7.123, "c": 7.823, "alpha": 90.01, "beta": 88.63, "gamma": 62.93}, "sites": [["Li", "2i", 0.1904, 0.3191, 0.4298], ["Li", "2i", 0.2943, 0.7898, 0.0721], ["V", "2i", 0.2508, 0.5292, 0.7661], ["V", "2i", 0.2553, 0.0256, 0.7368], ["P", "2i", 0.2322, 0.7418, 0.4079], ["P", "2i", 0.2701, 0.2526, 0.0933], ["O", "2i", 0.0544, 0.4126, 0.1793], ["O", "2i", 0.0706, 0.85, 0.2633], ["O", "2i", 0.1454, 0.6167, 0.5241], ["O", "2i", 0.2437, 0.0811, 0.9913], ["O", "2i", 0.2268, 0.7589, 0.8326], ["O", "2i", 0.2676, 0.2415, 0.674], ["O", "2i", 0.2674, 0.9032, 0.5131], ["O", "2i", 0.3672, 0.3642, 0.9745], ["O", "2i", 0.423, 0.157, 0.2452], ["O", "2i", 0.4435, 0.5903, 0.3133]], "relaxed_in": "r²SCAN+U (U = 1 eV on V)", "starting_structure": "a calculated one from the Materials Project"}, "ground_state": {"method": "r²SCAN+U", "program": "dft", "energy_above_hull_meV_per_atom": 11, "magnetic_order": "antiferromagnetic"}, "notes_on_the_results": {"notes": ["In the calculated order, spins are parallel out to 3.58 Å, and opposed in all of the V2–V2 pairs at 4.83 Å and in all of the V1–V1 pairs at 4.95 Å. An element's sites are numbered as they come in the structure. The real crystal's pattern can be another.", "It isn't an altermagnet, since an inversion takes one spin's atoms to the other's, which makes the two spins' bands the same at every k-point. None of the orders that were searched is one.", "The remaining notes are on the crystal's structure and ground state.", "The crystal lies 11 meV per atom above another structure of this formula, one from the Materials Project in space group Pnma."]}}